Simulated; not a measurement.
{"formula": "BaLa2S4", "space_group": "I-42d", "property": "band gap", "method": {"name": "HSE06, without phonons or spin–orbit coupling, but for the values that name the coupling", "program": "dft", "known_error": "In our tests on 150 semiconductors to which it gave 1 to 4 eV, HSE06 missed the measured gap by 0.3 eV on average, and was up to about 1 eV too narrow in ionic ones."}, "notes": ["Coordinates of k are in the reciprocal axes of the conventional cell."], "structure": {"cell": {"a": 8.939, "c": 8.878}, "sites": [["Ba", "4a", 0, 0, 0], ["La", "8d", 0.3734, 0.25, 0.125], ["S", "16e", 0.0774, 0.1692, 0.3119]], "relaxed_in": "r²SCAN+rVV10", "starting_structure": "a calculated one from the Materials Project"}, "values": {"band_gap_eV": 3.01, "gap_type": "indirect", "valence_top_at": "zone-boundary point k = (1, 0, 0)", "conduction_bottom_at": "Γ", "least_direct_gap_eV": 3.05, "least_direct_gap_at": "Γ", "band_gap_with_spin_orbit_eV": 3.01}, "ground_state": {"method": "r²SCAN+rVV10", "program": "dft", "energy_above_hull_meV_per_atom": 0, "band_gap_eV": 2.44, "magnetic_order": "none"}, "notes_on_the_results": {"notes": ["Spin–orbit coupling doesn't change the gap in r²SCAN on this structure, and so is taken not to change HSE06's.", "In r²SCAN the coupling makes the gap direct."]}, "run_times": {"this_property": ["HSE06 single point with band energies (14 atoms, 3×3×3 k-mesh, bands at 3 k-points): 30 s on 16 vCPUs (Intel Xeon).", "r²SCAN single point, 2 runs (14 atoms): 10 s (3×3×3 k-mesh) and 30 s (5×5×5 k-mesh) on 4 vCPUs (AMD EPYC).", "r²SCAN single point with band energies, 2 runs (14 atoms, 3×3×3 k-mesh): 14 s (bands at 11 k-points) and 33 s (bands at 38 k-points) on 4 vCPUs (AMD EPYC).", "r²SCAN+SOC single point with band energies (14 atoms, 3×3×3 k-mesh, with a search for the band edges over many further k-points): 59 s on 16 vCPUs (AMD EPYC).", "Together these used 30 vCPU-minutes.", "Of these, the runs added for a study of the band edges with spin–orbit coupling (methods run: r²SCAN, r²SCAN+SOC) used 22 vCPU-minutes.", "A calculation may also rest on runs that weren't added for it."]}}